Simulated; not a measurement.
{"formula": "LiMgCd6", "space_group": "P-6m2", "property": "plasma frequency and Fermi velocity", "method": {"name": "r²SCAN", "program": "The DFT code and BoltzTraP2 26.3.1", "known_error": "In our tests on 28 metals, its plasma frequencies missed the measured ones by 13% in the median and were mostly too high, most of all in the magnets Fe and FeSn, at 1.7 and 2.6 times the measured."}, "notes": ["BoltzTraP2 interpolated the bands from 270 irreducible k-points. The sums over the Fermi surface are at 300 K, without spin–orbit coupling. The plasma frequency is Drude's, unscreened. All electrons are taken to have one mean free path λ, which isn't calculated. Correlations that make electrons heavier are left out."], "structure": {"cell": {"a": 6.201, "c": 4.881}, "sites": [["Li", "1a", 0, 0, 0], ["Mg", "1d", "1/3", "2/3", 0.5], ["Cd", "3j", 0.5007, 0.4993, 0], ["Cd", "3k", 0.8373, 0.1627, 0.5]], "relaxed_in": "r²SCAN", "starting_structure": "a calculated one from the Alexandria database"}, "values": {"plasma_frequency_eV": 6.53, "rms_fermi_velocity_1e5_m_per_s": 11.2, "resistivity_times_mean_free_path_1e-16_ohm_m2": 13.6, "lowest_plasma_frequency_eV": 6.51, "highest_plasma_frequency_eV": 6.56, "resistivity_times_mean_free_path_along_best_axis_1e-16_ohm_m2": 13.6, "resistivity_times_mean_free_path_along_worst_axis_1e-16_ohm_m2": 13.7}, "ground_state": {"method": "r²SCAN", "program": "dft", "energy_above_hull_meV_per_atom": 0, "magnetic_order": "none"}, "notes_on_the_results": {"notes": ["The plasma frequency is 6.51 eV in the ab plane and 6.56 along c, with a root mean square of 6.53. On their own k-mesh, these sums have 0.26 states per eV and atom at the Fermi level.", "The resistivity times λ is 13.6 × 10⁻¹⁶ Ω m² in the ab plane and 13.7 along c, with a harmonic mean of 13.6."]}, "run_times": {"this_property": ["r²SCAN single point with band energies, 2 runs (8 atoms, 392 k-points): 19 s (bands at 60 k-points) and 51 s (bands at 128 k-points) on 4 vCPUs (Intel Xeon).", "r²SCAN single point with band energies, 3 runs (8 atoms, 392 k-points): from 19 s (bands at 270 k-points) to 33 s (bands at 320 k-points) on 16 vCPUs (Intel Xeon), summing to 84 s.", "BoltzTraP2, band interpolation and Boltzmann transport, 3 runs (8 atoms, 8 bands): from 10 s (128 irreducible k-points) to 12 s (60 irreducible k-points) on 4 vCPUs (AMD EPYC), summing to 32 s.", "Together these used 29 vCPU-minutes."]}}